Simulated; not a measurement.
{"series": "Scattering at one chosen face of each conductor, with a thin quenched layer of TiN", "what_changes": "the conductor, and with it the face", "about": "These values are gathered from the members' own records, and the series may have further members that aren't given here. A pair of members is compared in the methods that have both. The methods disagree on it if two put it in opposite orders, each by more than any stated margin, and it's otherwise too close to tell if one is within that margin. Signs are counted likewise. A percentage is null where the mean size is within the margin. Agreement between methods doesn't show that they're right.", "quantities": [{"quantity": "drift_lost", "methods_and_checks": ["Plane-wave PAW DFT in the DFT code gave the probabilities with which the face reflects each Bloch state at the Fermi level of a half-infinite crystal into each other one. Boltzmann's equation then gave what that costs a current along the face, with the crystal's own band velocities and one mean free path for all states. Nothing is fitted. Structures were relaxed in r²SCAN (with rVV10 under a sheet), in cells about 1 nm wide, but for steps and ordered layers. A learned potential first relaxed any defects and roughness, and annealed or melted any cover that was laid at random, which may have ordered. All methods share those structures. Faces and their endings were chosen by their geometry, and not by their energies. drift_lost is 0 for a face that keeps every electron's velocity along it, and 1 for a diffuse one, and it passes 1 where electrons are turned back. One minus it is the specularity that gives a thick film the same resistivity under Fuchs' boundary condition on this crystal's own Fermi surface. That isn't the one that the free-electron formula would fit, nor the share that keeps its wavevector. The added resistivity times the thickness is for one such face on a film that is much thicker than the mean free path, and doesn't depend on that path. Both are means over the current's directions in the face, unless one is named. A point defect's cross-section is the rise in drift_lost over the flat bare face's, times the area for each defect. The atoms are frozen. Left out are roughness on scales beyond the cell, any conduction by surface states or by a covering layer itself, collisions while an electron lingers at the face, and a thin film's own quantised bands. This method missed its lab check. The main method differed from 14 measured rises in resistivity of thin single-crystal films, of 6 elemental metals, by a factor of 1.8 on average (all too low), with a guessed roughness or cover and the other face diffuse. In the one magnet it was over fourfold too low. It differed from 12 measured effects of covering or roughening a face by a factor of 2.0 on average, and on differences between one metal's covers did hardly better than predicting none. Nearly all of those measurements are from one laboratory. No compound has a firm check. Earlier calculations of scattering at faces missed too. For adsorbates in eight small cells, a cutoff of 570 eV, a thicker slab and a denser self-consistent mesh each moved drift_lost by at most 1.5%, four times the summed k-points by at most 3% (but one bare face's by 7%), and a deeper and finer relaxation by at most 6%. Cells 1.5 times as wide moved it by at most 3% for four rough faces and by +13% for an oxidised one, and raised four lone adsorbates' cross-sections by 0 to 23%. A smearing of 0.2 eV can itself change a face's reflections. Quantum wave packets, in tight-binding models fitted to DFT, were run on wide unrelaxed films 4 to 10 nm thick, with a lifetime of 15 fs. Their rise over the bulk's resistivity was the following multiple of this model's for the same finite film: 1.07 to 1.4 for rough Cu(111) and Cu(100), 1.4 to 1.6 for rough Rh(111), 1.6 to 2.4 for rough Mo(100), 0.8 to 0.9 for flat Cu(111), 1.2 to 1.3 for flat Rh(111), and 1.6 to 1.9 for flat Mo(100). On flat Cu(100) they gave a rise of 2 to 4%, where this model gives under 0.5%."], "members": [{"member": "Cu(111)", "note": "So thin a layer of TiN can crystallise as it cools, and its scattering then hangs on how its count of atoms fits the cell. Here one sample formed planes, of 18+17+2+1 atoms. Sample 1 of the layer is at least partly crystalline: in its most ordered slice of 16 heavy atoms, the strongest Bragg peak off the normal is 0.98 of the way from that of random places to a lattice's. Its two samples' drift_lost differs by 0.11.", "r²SCAN": 0.897, "PBEsol": 0.894, "LAK": 0.904}, {"member": "Al(111)", "note": "So thin a layer of TiN can crystallise as it cools, and its scattering then hangs on how its count of atoms fits the cell.", "r²SCAN": 0.942, "PBEsol": 0.953, "LAK": 0.938}, {"member": "Al3Hf(112)", "note": "So thin a layer of TiN can crystallise as it cools, and its scattering then hangs on how its count of atoms fits the cell. Sample 1 of the layer is at least partly crystalline: in its most ordered slice of 16 heavy atoms, the strongest Bragg peak off the normal is 0.81 of the way from that of random places to a lattice's.", "r²SCAN": 0.893, "PBEsol": 0.887, "LAK": 0.907, "PBEsol+SOC": 0.891}, {"member": "Al3Li(111)", "note": "So thin a layer of TiN can crystallise as it cools, and its scattering then hangs on how its count of atoms fits the cell. Here one sample formed planes, of 2+23+23 atoms. Sample 1 of the layer is at least partly crystalline: in its most ordered slice of 16 heavy atoms, the strongest Bragg peak off the normal is 0.99 of the way from that of random places to a lattice's. Sample 2 of the layer is at least partly crystalline: in its most ordered slice of 16 heavy atoms, the strongest Bragg peak off the normal is 0.88 of the way from that of random places to a lattice's. Its two samples' drift_lost differs by 0.08.", "r²SCAN": 0.898, "PBEsol": 0.913, "LAK": 0.891}, {"member": "Al3Lu(111)", "note": "So thin a layer of TiN can crystallise as it cools, and its scattering then hangs on how its count of atoms fits the cell. Here one sample formed planes, of 3+19+30 atoms. Sample 2 of the layer is at least partly crystalline: in its most ordered slice of 16 heavy atoms, the strongest Bragg peak off the normal is 0.98 of the way from that of random places to a lattice's.", "r²SCAN": 0.817, "PBEsol": 0.802, "LAK": 0.829}, {"member": "Al3Ti(112)", "note": "So thin a layer of TiN can crystallise as it cools, and its scattering then hangs on how its count of atoms fits the cell. Here one sample formed planes, of 3+21+24 atoms. Sample 2 of the layer is at least partly crystalline: in its most ordered slice of 16 heavy atoms, the strongest Bragg peak off the normal is 0.83 of the way from that of random places to a lattice's.", "r²SCAN": 0.889, "PBEsol": 0.909, "LAK": 0.885}, {"member": "Al3Y(0001)", "note": "So thin a layer of TiN can crystallise as it cools, and its scattering then hangs on how its count of atoms fits the cell. Sample 1 of the layer is at least partly crystalline: in its most ordered slice of 16 heavy atoms, the strongest Bragg peak off the normal is 0.91 of the way from that of random places to a lattice's. Sample 2 of the layer is at least partly crystalline: in its most ordered slice of 16 heavy atoms, the strongest Bragg peak off the normal is 0.95 of the way from that of random places to a lattice's. Its two samples' drift_lost differs by 0.07.", "r²SCAN": 0.72, "PBEsol": 0.73, "LAK": 0.708}, {"member": "AuAl(010)", "note": "So thin a layer of TiN can crystallise as it cools, and its scattering then hangs on how its count of atoms fits the cell. Here each sample formed planes, of 1+35+34 or 30+1+39 atoms. Sample 1 of the layer is at least partly crystalline: in its most ordered slice of 16 heavy atoms, the strongest Bragg peak off the normal is 0.99 of the way from that of random places to a lattice's. Sample 2 of the layer is at least partly crystalline: in its most ordered slice of 16 heavy atoms, the strongest Bragg peak off the normal is 0.99 of the way from that of random places to a lattice's. Its own record has a further doubt.", "r²SCAN": 0.67, "PBEsol": 0.683, "LAK": 0.684, "PBEsol+SOC": 0.665}, {"member": "AuAl2(110)", "note": "In this cell the flat bare face is reconstructed, with its outermost atoms 0.11 Å rms off the crystal's period. It may differ in another cell or when warm. So thin a layer of TiN can crystallise as it cools, and its scattering then hangs on how its count of atoms fits the cell. Sample 1 of the layer is at least partly crystalline: in its most ordered slice of 16 heavy atoms, the strongest Bragg peak off the normal is 0.76 of the way from that of random places to a lattice's. Sample 2 of the layer is at least partly crystalline: in its most ordered slice of 16 heavy atoms, the strongest Bragg peak off the normal is 0.87 of the way from that of random places to a lattice's.", "r²SCAN": 0.923, "PBEsol": 0.926, "LAK": 0.927, "PBEsol+SOC": 0.895}, {"member": "B2-RuSi(110)", "note": "So thin a layer of TiN can crystallise as it cools, and its scattering then hangs on how its count of atoms fits the cell. Here each sample formed planes, of 24+18 or 20+22 atoms. Sample 1 of the layer is at least partly crystalline: in its most ordered slice of 16 heavy atoms, the strongest Bragg peak off the normal is 0.98 of the way from that of random places to a lattice's. Sample 2 of the layer is at least partly crystalline: in its most ordered slice of 16 heavy atoms, the strongest Bragg peak off the normal is 0.95 of the way from that of random places to a lattice's. Its two samples' drift_lost differs by 0.08. Its own record has a further doubt.", "r²SCAN": 0.522, "PBEsol": 0.556, "LAK": 0.502}, {"member": "Co(0001)"}, {"member": "CoAl(110)"}, {"member": "Cr3Si(100), ending in Cr and Si"}, {"member": "Cu2Al3(11-20)", "note": "So thin a layer of TiN can crystallise as it cools, and its scattering then hangs on how its count of atoms fits the cell. Here one sample formed planes, of 2+29+31 atoms. Sample 1 of the layer is at least partly crystalline: in its most ordered slice of 16 heavy atoms, the strongest Bragg peak off the normal is 0.88 of the way from that of random places to a lattice's. Sample 2 of the layer is at least partly crystalline: in its most ordered slice of 16 heavy atoms, the strongest Bragg peak off the normal is 0.98 of the way from that of random places to a lattice's. Its own record has a further doubt.", "r²SCAN": 0.835, "PBEsol": 0.81, "LAK": 0.829}, {"member": "Cu3Al(100)", "note": "So thin a layer of TiN can crystallise as it cools, and its scattering then hangs on how its count of atoms fits the cell. Sample 1 of the layer is at least partly crystalline: in its most ordered slice of 16 heavy atoms, the strongest Bragg peak off the normal is 0.77 of the way from that of random places to a lattice's. Sample 2 of the layer is at least partly crystalline: in its most ordered slice of 16 heavy atoms, the strongest Bragg peak off the normal is 0.77 of the way from that of random places to a lattice's.", "r²SCAN": 0.934, "PBEsol": 0.923, "LAK": 0.924}, {"member": "CuAl(001), ending in Al that lies 0.22 Å above the next layer, of Al (cut 1)", "note": "In this cell the flat bare face is reconstructed, with its outermost atoms 0.42 Å rms off the crystal's period. It may differ in another cell or when warm. So thin a layer of TiN can crystallise as it cools, and its scattering then hangs on how its count of atoms fits the cell. Here each sample formed planes, of 1+27+36 atoms. Sample 1 of the layer is at least partly crystalline: in its most ordered slice of 16 heavy atoms, the strongest Bragg peak off the normal is 1.00 of the way from that of random places to a lattice's. Sample 2 of the layer is at least partly crystalline: in its most ordered slice of 16 heavy atoms, the strongest Bragg peak off the normal is 0.99 of the way from that of random places to a lattice's.", "r²SCAN": 0.813, "PBEsol": 0.813, "LAK": 0.808}, {"member": "CuAl2(110), ending in Al that lies 1.35 Å above the next layer, of Al (cut 1)", "note": "So thin a layer of TiN can crystallise as it cools, and its scattering then hangs on how its count of atoms fits the cell. Sample 2 of the layer is at least partly crystalline: in its most ordered slice of 16 heavy atoms, the strongest Bragg peak off the normal is 0.95 of the way from that of random places to a lattice's.", "r²SCAN": 0.925, "PBEsol": 0.924, "LAK": 0.917}, {"member": "Ir(111)", "note": "So thin a layer of TiN can crystallise as it cools, and its scattering then hangs on how its count of atoms fits the cell. Sample 1 of the layer is at least partly crystalline: in its most ordered slice of 16 heavy atoms, the strongest Bragg peak off the normal is 0.96 of the way from that of random places to a lattice's. Its two samples' drift_lost differs by 0.05.", "r²SCAN": 0.689, "PBEsol": 0.704, "LAK": 0.684, "PBEsol+SOC": 0.697}, {"member": "IrAl(110)", "note": "So thin a layer of TiN can crystallise as it cools, and its scattering then hangs on how its count of atoms fits the cell. Here each sample formed planes, of 21+23 or 24+20 atoms. Sample 1 of the layer is at least partly crystalline: in its most ordered slice of 16 heavy atoms, the strongest Bragg peak off the normal is 0.98 of the way from that of random places to a lattice's. Sample 2 of the layer is at least partly crystalline: in its most ordered slice of 16 heavy atoms, the strongest Bragg peak off the normal is 0.97 of the way from that of random places to a lattice's. Its two samples' drift_lost differs by 0.06. Its own record has a further doubt."}, {"member": "L12-Al3Zr(111)", "note": "So thin a layer of TiN can crystallise as it cools, and its scattering then hangs on how its count of atoms fits the cell. Sample 1 of the layer is at least partly crystalline: in its most ordered slice of 16 heavy atoms, the strongest Bragg peak off the normal is 0.82 of the way from that of random places to a lattice's. Sample 2 of the layer is at least partly crystalline: in its most ordered slice of 16 heavy atoms, the strongest Bragg peak off the normal is 0.84 of the way from that of random places to a lattice's. Its own record has a further doubt."}, {"member": "Mo(110)", "note": "So thin a layer of TiN can crystallise as it cools, and its scattering then hangs on how its count of atoms fits the cell.", "r²SCAN": 0.737, "PBEsol": 0.757, "LAK": 0.727}, {"member": "Mo3Si(100), ending in Mo and Si", "note": "So thin a layer of TiN can crystallise as it cools, and its scattering then hangs on how its count of atoms fits the cell. Sample 1 of the layer is at least partly crystalline: in its most ordered slice of 16 heavy atoms, the strongest Bragg peak off the normal is 0.92 of the way from that of random places to a lattice's.", "r²SCAN": 0.751, "PBEsol": 0.762, "LAK": 0.746}, {"member": "Ni2Al3(11-20)", "note": "So thin a layer of TiN can crystallise as it cools, and its scattering then hangs on how its count of atoms fits the cell. Here each sample formed planes, of 1+1+27+31 or 1+28+31 atoms. Sample 1 of the layer is at least partly crystalline: in its most ordered slice of 16 heavy atoms, the strongest Bragg peak off the normal is 0.98 of the way from that of random places to a lattice's. Sample 2 of the layer is at least partly crystalline: in its most ordered slice of 16 heavy atoms, the strongest Bragg peak off the normal is 0.94 of the way from that of random places to a lattice's. Its two samples' drift_lost differs by 0.09.", "r²SCAN": 0.826, "PBEsol": 0.836, "LAK": 0.834}, {"member": "NiSi(010)", "note": "So thin a layer of TiN can crystallise as it cools, and its scattering then hangs on how its count of atoms fits the cell. Its two samples' drift_lost differs by 0.10. Its own record has a further doubt.", "r²SCAN": 0.907, "PBEsol": 0.915, "LAK": 0.903}, {"member": "NiSi2(111), ending in Si that lies 0.78 Å above the next layer, of Ni", "note": "So thin a layer of TiN can crystallise as it cools, and its scattering then hangs on how its count of atoms fits the cell. Sample 1 of the layer is at least partly crystalline: in its most ordered slice of 16 heavy atoms, the strongest Bragg peak off the normal is 0.91 of the way from that of random places to a lattice's. Sample 2 of the layer is at least partly crystalline: in its most ordered slice of 16 heavy atoms, the strongest Bragg peak off the normal is 0.96 of the way from that of random places to a lattice's. Its two samples' drift_lost differs by 0.06.", "r²SCAN": 0.756, "PBEsol": 0.772, "LAK": 0.762}, {"member": "OsAl(110)", "note": "In this cell the flat bare face is reconstructed, with its outermost atoms 0.16 Å rms off the crystal's period. It may differ in another cell or when warm. So thin a layer of TiN can crystallise as it cools, and its scattering then hangs on how its count of atoms fits the cell. Here each sample formed planes, of 20+24 or 22+22 atoms. Sample 1 of the layer is at least partly crystalline: in its most ordered slice of 16 heavy atoms, the strongest Bragg peak off the normal is 0.97 of the way from that of random places to a lattice's. Sample 2 of the layer is at least partly crystalline: in its most ordered slice of 16 heavy atoms, the strongest Bragg peak off the normal is 0.98 of the way from that of random places to a lattice's. Its two samples' drift_lost differs by 0.13.", "r²SCAN": 0.604, "PBEsol": 0.627, "LAK": 0.61}, {"member": "Pd2Si(0001), ending in Pd and Si that lies 1.75 Å above the next layer, of Pd and Si (cut 1)", "note": "So thin a layer of TiN can crystallise as it cools, and its scattering then hangs on how its count of atoms fits the cell. Sample 2 of the layer is at least partly crystalline: in its most ordered slice of 16 heavy atoms, the strongest Bragg peak off the normal is 0.92 of the way from that of random places to a lattice's.", "r²SCAN": 0.824, "PBEsol": 0.841, "LAK": 0.811}, {"member": "PdSi(010)", "note": "So thin a layer of TiN can crystallise as it cools, and its scattering then hangs on how its count of atoms fits the cell. Sample 1 of the layer is at least partly crystalline: in its most ordered slice of 16 heavy atoms, the strongest Bragg peak off the normal is 0.81 of the way from that of random places to a lattice's. Sample 2 of the layer is at least partly crystalline: in its most ordered slice of 16 heavy atoms, the strongest Bragg peak off the normal is 0.86 of the way from that of random places to a lattice's. Its own record has a further doubt.", "r²SCAN": 0.904, "PBEsol": 0.909, "LAK": 0.902}, {"member": "Pt2Al3(01-12)", "note": "So thin a layer of TiN can crystallise as it cools, and its scattering then hangs on how its count of atoms fits the cell. Here one sample formed planes, of 2+31+33 atoms. Sample 1 of the layer is at least partly crystalline: in its most ordered slice of 16 heavy atoms, the strongest Bragg peak off the normal is 0.98 of the way from that of random places to a lattice's.", "r²SCAN": 0.868, "PBEsol": 0.854, "LAK": 0.877, "PBEsol+SOC": 0.848}, {"member": "Pt2Si(112)", "note": "So thin a layer of TiN can crystallise as it cools, and its scattering then hangs on how its count of atoms fits the cell. Sample 1 of the layer is at least partly crystalline: in its most ordered slice of 16 heavy atoms, the strongest Bragg peak off the normal is 0.95 of the way from that of random places to a lattice's.", "r²SCAN": 0.957, "PBEsol": 0.955, "LAK": 0.954, "PBEsol+SOC": 0.926}, {"member": "PtAl2(110)", "note": "So thin a layer of TiN can crystallise as it cools, and its scattering then hangs on how its count of atoms fits the cell. Here one sample formed planes, of 2+32+32 atoms.", "r²SCAN": 0.883, "PBEsol": 0.886, "LAK": 0.877, "PBEsol+SOC": 0.878}, {"member": "PtSi(010)", "note": "So thin a layer of TiN can crystallise as it cools, and its scattering then hangs on how its count of atoms fits the cell. Here each sample formed planes, of 1+28+29 or 1+25+32 atoms. Sample 1 of the layer is at least partly crystalline: in its most ordered slice of 16 heavy atoms, the strongest Bragg peak off the normal is 0.95 of the way from that of random places to a lattice's. Sample 2 of the layer is at least partly crystalline: in its most ordered slice of 16 heavy atoms, the strongest Bragg peak off the normal is 0.99 of the way from that of random places to a lattice's. Its two samples' drift_lost differs by 0.10.", "r²SCAN": 0.793, "PBEsol": 0.771, "LAK": 0.794, "PBEsol+SOC": 0.771}, {"member": "Rh(111)", "note": "So thin a layer of TiN can crystallise as it cools, and its scattering then hangs on how its count of atoms fits the cell. Sample 1 of the layer is at least partly crystalline: in its most ordered slice of 16 heavy atoms, the strongest Bragg peak off the normal is 0.88 of the way from that of random places to a lattice's.", "r²SCAN": 0.818, "PBEsol": 0.822, "LAK": 0.834}, {"member": "Rh2Si(010)", "note": "So thin a layer of TiN can crystallise as it cools, and its scattering then hangs on how its count of atoms fits the cell. Here one sample formed planes, of 18+18 atoms. Sample 1 of the layer is at least partly crystalline: in its most ordered slice of 16 heavy atoms, the strongest Bragg peak off the normal is 0.99 of the way from that of random places to a lattice's. Its own record has a further doubt."}, {"member": "RhAl(110)", "note": "So thin a layer of TiN can crystallise as it cools, and its scattering then hangs on how its count of atoms fits the cell. Here each sample formed planes, of 21+23 or 1+20+23 atoms. Sample 1 of the layer is at least partly crystalline: in its most ordered slice of 16 heavy atoms, the strongest Bragg peak off the normal is 0.98 of the way from that of random places to a lattice's. Sample 2 of the layer is at least partly crystalline: in its most ordered slice of 16 heavy atoms, the strongest Bragg peak off the normal is 0.98 of the way from that of random places to a lattice's. Its own record has a further doubt."}, {"member": "RhSi(010)", "note": "So thin a layer of TiN can crystallise as it cools, and its scattering then hangs on how its count of atoms fits the cell.", "r²SCAN": 0.832, "PBEsol": 0.855, "LAK": 0.795}, {"member": "Ru(0001)", "note": "So thin a layer of TiN can crystallise as it cools, and its scattering then hangs on how its count of atoms fits the cell. Here one sample formed planes, of 22+22 atoms. Sample 2 of the layer is at least partly crystalline: in its most ordered slice of 16 heavy atoms, the strongest Bragg peak off the normal is 0.99 of the way from that of random places to a lattice's.", "r²SCAN": 0.67, "PBEsol": 0.675, "LAK": 0.669}, {"member": "Ru2Al3(110)", "note": "So thin a layer of TiN can crystallise as it cools, and its scattering then hangs on how its count of atoms fits the cell. Here each sample formed planes, of 32+36 or 34+34 atoms. Sample 1 of the layer is at least partly crystalline: in its most ordered slice of 16 heavy atoms, the strongest Bragg peak off the normal is 0.99 of the way from that of random places to a lattice's. Sample 2 of the layer is at least partly crystalline: in its most ordered slice of 16 heavy atoms, the strongest Bragg peak off the normal is 0.97 of the way from that of random places to a lattice's. Its two samples' drift_lost differs by 0.08.", "r²SCAN": 0.785, "PBEsol": 0.804, "LAK": 0.791}, {"member": "RuAl(110)", "note": "So thin a layer of TiN can crystallise as it cools, and its scattering then hangs on how its count of atoms fits the cell. Here one sample formed planes, of 21+23 atoms. Sample 2 of the layer is at least partly crystalline: in its most ordered slice of 16 heavy atoms, the strongest Bragg peak off the normal is 0.98 of the way from that of random places to a lattice's. Its two samples' drift_lost differs by 0.17.", "r²SCAN": 0.586, "PBEsol": 0.607, "LAK": 0.586}, {"member": "ScAl(110)", "note": "In this cell the flat bare face is reconstructed, with its outermost atoms 0.30 Å rms off the crystal's period. It may differ in another cell or when warm. So thin a layer of TiN can crystallise as it cools, and its scattering then hangs on how its count of atoms fits the cell. Here one sample formed planes, of 2+1+1+25+27 atoms. Sample 2 of the layer is at least partly crystalline: in its most ordered slice of 16 heavy atoms, the strongest Bragg peak off the normal is 0.94 of the way from that of random places to a lattice's.", "r²SCAN": 0.489, "PBEsol": 0.515, "LAK": 0.463}, {"member": "TiAl(111)", "note": "So thin a layer of TiN can crystallise as it cools, and its scattering then hangs on how its count of atoms fits the cell. Sample 1 of the layer is at least partly crystalline: in its most ordered slice of 16 heavy atoms, the strongest Bragg peak off the normal is 0.86 of the way from that of random places to a lattice's. Sample 2 of the layer is at least partly crystalline: in its most ordered slice of 16 heavy atoms, the strongest Bragg peak off the normal is 0.93 of the way from that of random places to a lattice's. Its own record has a further doubt.", "r²SCAN": 0.862, "PBEsol": 0.867, "LAK": 0.866}, {"member": "TiSi2(001)", "note": "In this cell the flat bare face is reconstructed, with its outermost atoms 0.16 Å rms off the crystal's period. It may differ in another cell or when warm. So thin a layer of TiN can crystallise as it cools, and its scattering then hangs on how its count of atoms fits the cell.", "r²SCAN": 0.734, "PBEsol": 0.742, "LAK": 0.738}, {"member": "V3Si(100), ending in Si and V"}, {"member": "VSi2(0001)"}, {"member": "W(110)", "note": "So thin a layer of TiN can crystallise as it cools, and its scattering then hangs on how its count of atoms fits the cell. Here one sample formed planes, of 7+14+13+11+5 atoms. Sample 1 of the layer is at least partly crystalline: in its most ordered slice of 16 heavy atoms, the strongest Bragg peak off the normal is 0.95 of the way from that of random places to a lattice's.", "r²SCAN": 0.646, "PBEsol": 0.672, "LAK": 0.637, "PBEsol+SOC": 0.689}, {"member": "Zr3Al(111)"}]}, {"quantity": "one face's added resistivity times the film's thickness, in µΩ cm nm", "methods_and_checks": ["Plane-wave PAW DFT in the DFT code gave the probabilities with which the face reflects each Bloch state at the Fermi level of a half-infinite crystal into each other one. Boltzmann's equation then gave what that costs a current along the face, with the crystal's own band velocities and one mean free path for all states. Nothing is fitted. Structures were relaxed in r²SCAN (with rVV10 under a sheet), in cells about 1 nm wide, but for steps and ordered layers. A learned potential first relaxed any defects and roughness, and annealed or melted any cover that was laid at random, which may have ordered. All methods share those structures. Faces and their endings were chosen by their geometry, and not by their energies. drift_lost is 0 for a face that keeps every electron's velocity along it, and 1 for a diffuse one, and it passes 1 where electrons are turned back. One minus it is the specularity that gives a thick film the same resistivity under Fuchs' boundary condition on this crystal's own Fermi surface. That isn't the one that the free-electron formula would fit, nor the share that keeps its wavevector. The added resistivity times the thickness is for one such face on a film that is much thicker than the mean free path, and doesn't depend on that path. Both are means over the current's directions in the face, unless one is named. A point defect's cross-section is the rise in drift_lost over the flat bare face's, times the area for each defect. The atoms are frozen. Left out are roughness on scales beyond the cell, any conduction by surface states or by a covering layer itself, collisions while an electron lingers at the face, and a thin film's own quantised bands. This method missed its lab check. The main method differed from 14 measured rises in resistivity of thin single-crystal films, of 6 elemental metals, by a factor of 1.8 on average (all too low), with a guessed roughness or cover and the other face diffuse. In the one magnet it was over fourfold too low. It differed from 12 measured effects of covering or roughening a face by a factor of 2.0 on average, and on differences between one metal's covers did hardly better than predicting none. Nearly all of those measurements are from one laboratory. No compound has a firm check. Earlier calculations of scattering at faces missed too. For adsorbates in eight small cells, a cutoff of 570 eV, a thicker slab and a denser self-consistent mesh each moved drift_lost by at most 1.5%, four times the summed k-points by at most 3% (but one bare face's by 7%), and a deeper and finer relaxation by at most 6%. Cells 1.5 times as wide moved it by at most 3% for four rough faces and by +13% for an oxidised one, and raised four lone adsorbates' cross-sections by 0 to 23%. A smearing of 0.2 eV can itself change a face's reflections. Quantum wave packets, in tight-binding models fitted to DFT, were run on wide unrelaxed films 4 to 10 nm thick, with a lifetime of 15 fs. Their rise over the bulk's resistivity was the following multiple of this model's for the same finite film: 1.07 to 1.4 for rough Cu(111) and Cu(100), 1.4 to 1.6 for rough Rh(111), 1.6 to 2.4 for rough Mo(100), 0.8 to 0.9 for flat Cu(111), 1.2 to 1.3 for flat Rh(111), and 1.6 to 1.9 for flat Mo(100). On flat Cu(100) they gave a rise of 2 to 4%, where this model gives under 0.5%."], "members": [{"member": "Cu(111)", "note": "So thin a layer of TiN can crystallise as it cools, and its scattering then hangs on how its count of atoms fits the cell. Here one sample formed planes, of 18+17+2+1 atoms. Sample 1 of the layer is at least partly crystalline: in its most ordered slice of 16 heavy atoms, the strongest Bragg peak off the normal is 0.98 of the way from that of random places to a lattice's. Its two samples' drift_lost differs by 0.11.", "r²SCAN": 10.47, "PBEsol": 10.32, "LAK": 10.62}, {"member": "Al(111)", "note": "So thin a layer of TiN can crystallise as it cools, and its scattering then hangs on how its count of atoms fits the cell.", "r²SCAN": 8.92, "PBEsol": 8.51, "LAK": 9.06}, {"member": "Al3Hf(112)", "note": "So thin a layer of TiN can crystallise as it cools, and its scattering then hangs on how its count of atoms fits the cell. Sample 1 of the layer is at least partly crystalline: in its most ordered slice of 16 heavy atoms, the strongest Bragg peak off the normal is 0.81 of the way from that of random places to a lattice's.", "r²SCAN": 23.68, "PBEsol": 23.45, "LAK": 23.99, "PBEsol+SOC": 23.82}, {"member": "Al3Li(111)", "note": "So thin a layer of TiN can crystallise as it cools, and its scattering then hangs on how its count of atoms fits the cell. Here one sample formed planes, of 2+23+23 atoms. Sample 1 of the layer is at least partly crystalline: in its most ordered slice of 16 heavy atoms, the strongest Bragg peak off the normal is 0.99 of the way from that of random places to a lattice's. Sample 2 of the layer is at least partly crystalline: in its most ordered slice of 16 heavy atoms, the strongest Bragg peak off the normal is 0.88 of the way from that of random places to a lattice's. Its two samples' drift_lost differs by 0.08.", "r²SCAN": 13.01, "PBEsol": 12.91, "LAK": 13.14}, {"member": "Al3Lu(111)", "note": "So thin a layer of TiN can crystallise as it cools, and its scattering then hangs on how its count of atoms fits the cell. Here one sample formed planes, of 3+19+30 atoms. Sample 2 of the layer is at least partly crystalline: in its most ordered slice of 16 heavy atoms, the strongest Bragg peak off the normal is 0.98 of the way from that of random places to a lattice's.", "r²SCAN": 17.93, "PBEsol": 16.99, "LAK": 18.32}, {"member": "Al3Ti(112)", "note": "So thin a layer of TiN can crystallise as it cools, and its scattering then hangs on how its count of atoms fits the cell. Here one sample formed planes, of 3+21+24 atoms. Sample 2 of the layer is at least partly crystalline: in its most ordered slice of 16 heavy atoms, the strongest Bragg peak off the normal is 0.83 of the way from that of random places to a lattice's.", "r²SCAN": 22.44, "PBEsol": 22.93, "LAK": 22.35}, {"member": "Al3Y(0001)", "note": "So thin a layer of TiN can crystallise as it cools, and its scattering then hangs on how its count of atoms fits the cell. Sample 1 of the layer is at least partly crystalline: in its most ordered slice of 16 heavy atoms, the strongest Bragg peak off the normal is 0.91 of the way from that of random places to a lattice's. Sample 2 of the layer is at least partly crystalline: in its most ordered slice of 16 heavy atoms, the strongest Bragg peak off the normal is 0.95 of the way from that of random places to a lattice's. Its two samples' drift_lost differs by 0.07.", "r²SCAN": 43.19, "PBEsol": 44.49, "LAK": 40.62}, {"member": "AuAl(010)", "note": "So thin a layer of TiN can crystallise as it cools, and its scattering then hangs on how its count of atoms fits the cell. Here each sample formed planes, of 1+35+34 or 30+1+39 atoms. Sample 1 of the layer is at least partly crystalline: in its most ordered slice of 16 heavy atoms, the strongest Bragg peak off the normal is 0.99 of the way from that of random places to a lattice's. Sample 2 of the layer is at least partly crystalline: in its most ordered slice of 16 heavy atoms, the strongest Bragg peak off the normal is 0.99 of the way from that of random places to a lattice's. Its own record has a further doubt.", "r²SCAN": 13.71, "PBEsol": 13.71, "LAK": 13.95, "PBEsol+SOC": 13.93}, {"member": "AuAl2(110)", "note": "In this cell the flat bare face is reconstructed, with its outermost atoms 0.11 Å rms off the crystal's period. It may differ in another cell or when warm. So thin a layer of TiN can crystallise as it cools, and its scattering then hangs on how its count of atoms fits the cell. Sample 1 of the layer is at least partly crystalline: in its most ordered slice of 16 heavy atoms, the strongest Bragg peak off the normal is 0.76 of the way from that of random places to a lattice's. Sample 2 of the layer is at least partly crystalline: in its most ordered slice of 16 heavy atoms, the strongest Bragg peak off the normal is 0.87 of the way from that of random places to a lattice's.", "r²SCAN": 16.4, "PBEsol": 16.27, "LAK": 16.47, "PBEsol+SOC": 17.86}, {"member": "B2-RuSi(110)", "note": "So thin a layer of TiN can crystallise as it cools, and its scattering then hangs on how its count of atoms fits the cell. Here each sample formed planes, of 24+18 or 20+22 atoms. Sample 1 of the layer is at least partly crystalline: in its most ordered slice of 16 heavy atoms, the strongest Bragg peak off the normal is 0.98 of the way from that of random places to a lattice's. Sample 2 of the layer is at least partly crystalline: in its most ordered slice of 16 heavy atoms, the strongest Bragg peak off the normal is 0.95 of the way from that of random places to a lattice's. Its two samples' drift_lost differs by 0.08. Its own record has a further doubt.", "r²SCAN": 17.13, "PBEsol": 17.26, "LAK": 16.24}, {"member": "Co(0001)"}, {"member": "CoAl(110)"}, {"member": "Cr3Si(100), ending in Cr and Si"}, {"member": "Cu2Al3(11-20)", "note": "So thin a layer of TiN can crystallise as it cools, and its scattering then hangs on how its count of atoms fits the cell. Here one sample formed planes, of 2+29+31 atoms. Sample 1 of the layer is at least partly crystalline: in its most ordered slice of 16 heavy atoms, the strongest Bragg peak off the normal is 0.88 of the way from that of random places to a lattice's. Sample 2 of the layer is at least partly crystalline: in its most ordered slice of 16 heavy atoms, the strongest Bragg peak off the normal is 0.98 of the way from that of random places to a lattice's. Its own record has a further doubt.", "r²SCAN": 23.72, "PBEsol": 21.81, "LAK": 23.56}, {"member": "Cu3Al(100)", "note": "So thin a layer of TiN can crystallise as it cools, and its scattering then hangs on how its count of atoms fits the cell. Sample 1 of the layer is at least partly crystalline: in its most ordered slice of 16 heavy atoms, the strongest Bragg peak off the normal is 0.77 of the way from that of random places to a lattice's. Sample 2 of the layer is at least partly crystalline: in its most ordered slice of 16 heavy atoms, the strongest Bragg peak off the normal is 0.77 of the way from that of random places to a lattice's.", "r²SCAN": 15.62, "PBEsol": 14.9, "LAK": 16.33}, {"member": "CuAl(001), ending in Al that lies 0.22 Å above the next layer, of Al (cut 1)", "note": "In this cell the flat bare face is reconstructed, with its outermost atoms 0.42 Å rms off the crystal's period. It may differ in another cell or when warm. So thin a layer of TiN can crystallise as it cools, and its scattering then hangs on how its count of atoms fits the cell. Here each sample formed planes, of 1+27+36 atoms. Sample 1 of the layer is at least partly crystalline: in its most ordered slice of 16 heavy atoms, the strongest Bragg peak off the normal is 1.00 of the way from that of random places to a lattice's. Sample 2 of the layer is at least partly crystalline: in its most ordered slice of 16 heavy atoms, the strongest Bragg peak off the normal is 0.99 of the way from that of random places to a lattice's.", "r²SCAN": 19.07, "PBEsol": 18.85, "LAK": 18.99}, {"member": "CuAl2(110), ending in Al that lies 1.35 Å above the next layer, of Al (cut 1)", "note": "So thin a layer of TiN can crystallise as it cools, and its scattering then hangs on how its count of atoms fits the cell. Sample 2 of the layer is at least partly crystalline: in its most ordered slice of 16 heavy atoms, the strongest Bragg peak off the normal is 0.95 of the way from that of random places to a lattice's.", "r²SCAN": 12.11, "PBEsol": 11.54, "LAK": 12.33}, {"member": "Ir(111)", "note": "So thin a layer of TiN can crystallise as it cools, and its scattering then hangs on how its count of atoms fits the cell. Sample 1 of the layer is at least partly crystalline: in its most ordered slice of 16 heavy atoms, the strongest Bragg peak off the normal is 0.96 of the way from that of random places to a lattice's. Its two samples' drift_lost differs by 0.05.", "r²SCAN": 4.04, "PBEsol": 4.14, "LAK": 4.05, "PBEsol+SOC": 4.35}, {"member": "IrAl(110)", "note": "So thin a layer of TiN can crystallise as it cools, and its scattering then hangs on how its count of atoms fits the cell. Here each sample formed planes, of 21+23 or 24+20 atoms. Sample 1 of the layer is at least partly crystalline: in its most ordered slice of 16 heavy atoms, the strongest Bragg peak off the normal is 0.98 of the way from that of random places to a lattice's. Sample 2 of the layer is at least partly crystalline: in its most ordered slice of 16 heavy atoms, the strongest Bragg peak off the normal is 0.97 of the way from that of random places to a lattice's. Its two samples' drift_lost differs by 0.06. Its own record has a further doubt."}, {"member": "L12-Al3Zr(111)", "note": "So thin a layer of TiN can crystallise as it cools, and its scattering then hangs on how its count of atoms fits the cell. Sample 1 of the layer is at least partly crystalline: in its most ordered slice of 16 heavy atoms, the strongest Bragg peak off the normal is 0.82 of the way from that of random places to a lattice's. Sample 2 of the layer is at least partly crystalline: in its most ordered slice of 16 heavy atoms, the strongest Bragg peak off the normal is 0.84 of the way from that of random places to a lattice's. Its own record has a further doubt."}, {"member": "Mo(110)", "note": "So thin a layer of TiN can crystallise as it cools, and its scattering then hangs on how its count of atoms fits the cell.", "r²SCAN": 7.77, "PBEsol": 7.76, "LAK": 7.91}, {"member": "Mo3Si(100), ending in Mo and Si", "note": "So thin a layer of TiN can crystallise as it cools, and its scattering then hangs on how its count of atoms fits the cell. Sample 1 of the layer is at least partly crystalline: in its most ordered slice of 16 heavy atoms, the strongest Bragg peak off the normal is 0.92 of the way from that of random places to a lattice's.", "r²SCAN": 14.99, "PBEsol": 15.11, "LAK": 15.03}, {"member": "Ni2Al3(11-20)", "note": "So thin a layer of TiN can crystallise as it cools, and its scattering then hangs on how its count of atoms fits the cell. Here each sample formed planes, of 1+1+27+31 or 1+28+31 atoms. Sample 1 of the layer is at least partly crystalline: in its most ordered slice of 16 heavy atoms, the strongest Bragg peak off the normal is 0.98 of the way from that of random places to a lattice's. Sample 2 of the layer is at least partly crystalline: in its most ordered slice of 16 heavy atoms, the strongest Bragg peak off the normal is 0.94 of the way from that of random places to a lattice's. Its two samples' drift_lost differs by 0.09.", "r²SCAN": 25.12, "PBEsol": 23.25, "LAK": 26.36}, {"member": "NiSi(010)", "note": "So thin a layer of TiN can crystallise as it cools, and its scattering then hangs on how its count of atoms fits the cell. Its two samples' drift_lost differs by 0.10. Its own record has a further doubt.", "r²SCAN": 19.67, "PBEsol": 19.9, "LAK": 19.65}, {"member": "NiSi2(111), ending in Si that lies 0.78 Å above the next layer, of Ni", "note": "So thin a layer of TiN can crystallise as it cools, and its scattering then hangs on how its count of atoms fits the cell. Sample 1 of the layer is at least partly crystalline: in its most ordered slice of 16 heavy atoms, the strongest Bragg peak off the normal is 0.91 of the way from that of random places to a lattice's. Sample 2 of the layer is at least partly crystalline: in its most ordered slice of 16 heavy atoms, the strongest Bragg peak off the normal is 0.96 of the way from that of random places to a lattice's. Its two samples' drift_lost differs by 0.06.", "r²SCAN": 22.91, "PBEsol": 21.87, "LAK": 23.88}, {"member": "OsAl(110)", "note": "In this cell the flat bare face is reconstructed, with its outermost atoms 0.16 Å rms off the crystal's period. It may differ in another cell or when warm. So thin a layer of TiN can crystallise as it cools, and its scattering then hangs on how its count of atoms fits the cell. Here each sample formed planes, of 20+24 or 22+22 atoms. Sample 1 of the layer is at least partly crystalline: in its most ordered slice of 16 heavy atoms, the strongest Bragg peak off the normal is 0.97 of the way from that of random places to a lattice's. Sample 2 of the layer is at least partly crystalline: in its most ordered slice of 16 heavy atoms, the strongest Bragg peak off the normal is 0.98 of the way from that of random places to a lattice's. Its two samples' drift_lost differs by 0.13.", "r²SCAN": 6.62, "PBEsol": 6.8, "LAK": 6.75, "PBEsol+SOC": 6.63}, {"member": "Pd2Si(0001), ending in Pd and Si that lies 1.75 Å above the next layer, of Pd and Si (cut 1)", "note": "So thin a layer of TiN can crystallise as it cools, and its scattering then hangs on how its count of atoms fits the cell. Sample 2 of the layer is at least partly crystalline: in its most ordered slice of 16 heavy atoms, the strongest Bragg peak off the normal is 0.92 of the way from that of random places to a lattice's.", "r²SCAN": 41.08, "PBEsol": 43.55, "LAK": 38.98}, {"member": "PdSi(010)", "note": "So thin a layer of TiN can crystallise as it cools, and its scattering then hangs on how its count of atoms fits the cell. Sample 1 of the layer is at least partly crystalline: in its most ordered slice of 16 heavy atoms, the strongest Bragg peak off the normal is 0.81 of the way from that of random places to a lattice's. Sample 2 of the layer is at least partly crystalline: in its most ordered slice of 16 heavy atoms, the strongest Bragg peak off the normal is 0.86 of the way from that of random places to a lattice's. Its own record has a further doubt.", "r²SCAN": 20.77, "PBEsol": 21.27, "LAK": 20.43}, {"member": "Pt2Al3(01-12)", "note": "So thin a layer of TiN can crystallise as it cools, and its scattering then hangs on how its count of atoms fits the cell. Here one sample formed planes, of 2+31+33 atoms. Sample 1 of the layer is at least partly crystalline: in its most ordered slice of 16 heavy atoms, the strongest Bragg peak off the normal is 0.98 of the way from that of random places to a lattice's.", "r²SCAN": 25.06, "PBEsol": 24.42, "LAK": 25.55, "PBEsol+SOC": 25.31}, {"member": "Pt2Si(112)", "note": "So thin a layer of TiN can crystallise as it cools, and its scattering then hangs on how its count of atoms fits the cell. Sample 1 of the layer is at least partly crystalline: in its most ordered slice of 16 heavy atoms, the strongest Bragg peak off the normal is 0.95 of the way from that of random places to a lattice's.", "r²SCAN": 28.7, "PBEsol": 28.85, "LAK": 28.57, "PBEsol+SOC": 28.82}, {"member": "PtAl2(110)", "note": "So thin a layer of TiN can crystallise as it cools, and its scattering then hangs on how its count of atoms fits the cell. Here one sample formed planes, of 2+32+32 atoms.", "r²SCAN": 12.84, "PBEsol": 12.83, "LAK": 12.78, "PBEsol+SOC": 13.55}, {"member": "PtSi(010)", "note": "So thin a layer of TiN can crystallise as it cools, and its scattering then hangs on how its count of atoms fits the cell. Here each sample formed planes, of 1+28+29 or 1+25+32 atoms. Sample 1 of the layer is at least partly crystalline: in its most ordered slice of 16 heavy atoms, the strongest Bragg peak off the normal is 0.95 of the way from that of random places to a lattice's. Sample 2 of the layer is at least partly crystalline: in its most ordered slice of 16 heavy atoms, the strongest Bragg peak off the normal is 0.99 of the way from that of random places to a lattice's. Its two samples' drift_lost differs by 0.10.", "r²SCAN": 23.09, "PBEsol": 23.07, "LAK": 22.74, "PBEsol+SOC": 21.39}, {"member": "Rh(111)", "note": "So thin a layer of TiN can crystallise as it cools, and its scattering then hangs on how its count of atoms fits the cell. Sample 1 of the layer is at least partly crystalline: in its most ordered slice of 16 heavy atoms, the strongest Bragg peak off the normal is 0.88 of the way from that of random places to a lattice's.", "r²SCAN": 4.24, "PBEsol": 4.29, "LAK": 4.31}, {"member": "Rh2Si(010)", "note": "So thin a layer of TiN can crystallise as it cools, and its scattering then hangs on how its count of atoms fits the cell. Here one sample formed planes, of 18+18 atoms. Sample 1 of the layer is at least partly crystalline: in its most ordered slice of 16 heavy atoms, the strongest Bragg peak off the normal is 0.99 of the way from that of random places to a lattice's. Its own record has a further doubt."}, {"member": "RhAl(110)", "note": "So thin a layer of TiN can crystallise as it cools, and its scattering then hangs on how its count of atoms fits the cell. Here each sample formed planes, of 21+23 or 1+20+23 atoms. Sample 1 of the layer is at least partly crystalline: in its most ordered slice of 16 heavy atoms, the strongest Bragg peak off the normal is 0.98 of the way from that of random places to a lattice's. Sample 2 of the layer is at least partly crystalline: in its most ordered slice of 16 heavy atoms, the strongest Bragg peak off the normal is 0.98 of the way from that of random places to a lattice's. Its own record has a further doubt."}, {"member": "RhSi(010)", "note": "So thin a layer of TiN can crystallise as it cools, and its scattering then hangs on how its count of atoms fits the cell.", "r²SCAN": 165.75, "PBEsol": 163.78, "LAK": 161.26}, {"member": "Ru(0001)", "note": "So thin a layer of TiN can crystallise as it cools, and its scattering then hangs on how its count of atoms fits the cell. Here one sample formed planes, of 22+22 atoms. Sample 2 of the layer is at least partly crystalline: in its most ordered slice of 16 heavy atoms, the strongest Bragg peak off the normal is 0.99 of the way from that of random places to a lattice's.", "r²SCAN": 4.8, "PBEsol": 4.85, "LAK": 4.8}, {"member": "Ru2Al3(110)", "note": "So thin a layer of TiN can crystallise as it cools, and its scattering then hangs on how its count of atoms fits the cell. Here each sample formed planes, of 32+36 or 34+34 atoms. Sample 1 of the layer is at least partly crystalline: in its most ordered slice of 16 heavy atoms, the strongest Bragg peak off the normal is 0.99 of the way from that of random places to a lattice's. Sample 2 of the layer is at least partly crystalline: in its most ordered slice of 16 heavy atoms, the strongest Bragg peak off the normal is 0.97 of the way from that of random places to a lattice's. Its two samples' drift_lost differs by 0.08.", "r²SCAN": 40.01, "PBEsol": 39.8, "LAK": 40.55}, {"member": "RuAl(110)", "note": "So thin a layer of TiN can crystallise as it cools, and its scattering then hangs on how its count of atoms fits the cell. Here one sample formed planes, of 21+23 atoms. Sample 2 of the layer is at least partly crystalline: in its most ordered slice of 16 heavy atoms, the strongest Bragg peak off the normal is 0.98 of the way from that of random places to a lattice's. Its two samples' drift_lost differs by 0.17.", "r²SCAN": 6.39, "PBEsol": 6.6, "LAK": 6.42}, {"member": "ScAl(110)", "note": "In this cell the flat bare face is reconstructed, with its outermost atoms 0.30 Å rms off the crystal's period. It may differ in another cell or when warm. So thin a layer of TiN can crystallise as it cools, and its scattering then hangs on how its count of atoms fits the cell. Here one sample formed planes, of 2+1+1+25+27 atoms. Sample 2 of the layer is at least partly crystalline: in its most ordered slice of 16 heavy atoms, the strongest Bragg peak off the normal is 0.94 of the way from that of random places to a lattice's.", "r²SCAN": 18.43, "PBEsol": 19.54, "LAK": 17.82}, {"member": "TiAl(111)", "note": "So thin a layer of TiN can crystallise as it cools, and its scattering then hangs on how its count of atoms fits the cell. Sample 1 of the layer is at least partly crystalline: in its most ordered slice of 16 heavy atoms, the strongest Bragg peak off the normal is 0.86 of the way from that of random places to a lattice's. Sample 2 of the layer is at least partly crystalline: in its most ordered slice of 16 heavy atoms, the strongest Bragg peak off the normal is 0.93 of the way from that of random places to a lattice's. Its own record has a further doubt.", "r²SCAN": 15.73, "PBEsol": 15.4, "LAK": 15.77}, {"member": "TiSi2(001)", "note": "In this cell the flat bare face is reconstructed, with its outermost atoms 0.16 Å rms off the crystal's period. It may differ in another cell or when warm. So thin a layer of TiN can crystallise as it cools, and its scattering then hangs on how its count of atoms fits the cell.", "r²SCAN": 12.05, "PBEsol": 12.24, "LAK": 12.08}, {"member": "V3Si(100), ending in Si and V"}, {"member": "VSi2(0001)"}, {"member": "W(110)", "note": "So thin a layer of TiN can crystallise as it cools, and its scattering then hangs on how its count of atoms fits the cell. Here one sample formed planes, of 7+14+13+11+5 atoms. Sample 1 of the layer is at least partly crystalline: in its most ordered slice of 16 heavy atoms, the strongest Bragg peak off the normal is 0.95 of the way from that of random places to a lattice's.", "r²SCAN": 9.39, "PBEsol": 9.02, "LAK": 10.4, "PBEsol+SOC": 10.86}, {"member": "Zr3Al(111)"}]}]}